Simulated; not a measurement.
{"material": "amorphous TiO₂ on InGaSb₂", "family": "amorphous insulators on silicon, germanium and other cubic channels", "design": {"channel": "InGaSb2", "host": "Ti", "guest": null, "share": 0.4, "nitrogen": 0}, "what": "one periodic stack of amorphous TiO₂ and InGaSb₂(001), with two interfaces", "formula": "Ga24In24Ti56O124Sb40", "method": "A stack is periodic, with two abrupt interfaces on InGaSb₂(001), and has no native oxide, interlayer, hydrogen or fixed charge. Both of the channel's faces end in Ga and In. The insulator has just enough extra anions to take the electrons of the faces' cut bonds. The channel is an unstrained, ordered cell of eight atoms, and not a random alloy. The insulator was melted and quenched between the faces by the learned potential PET-MAD, with every mass set to 25 u, under restraints that keep the channel whole, its back bonds free of anions, the anions apart and the film unpolarised. Then r²SCAN relaxed it for up to about eight steps at one k-point, with the channel's inner planes held, and lined up the two sides by the potentials at their atoms. The insulator's edges are medians over 6 cells of the glass alone, which PET-MAD quenched and r²SCAN relaxed. They are from PBE0 with 1/ε∞ of exact exchange, in one snapshot of PET-MAD's zero-point and 300 K vibrations. The channel's edges are HSE06's at r²SCAN's lattice, with the valence edge raised as spin–orbit coupling raises r²SCAN's. The code is our DFT code, but for the channel's lattice and spin–orbit shift and the glass's ε∞, which are VASP's.", "check_against_measurements": {"summary": "This method failed its check, against internal photoemission from one group on 12 channels and photoemission from seven groups on silicon. Between channels, a change in the insulator's conduction edge over the channel's valence edge was 0.68 eV off (root mean square), where 0.5 was allowed and predicting no change gives 0.70. A change of insulator was 0.69 eV off for electrons, against 0.64, and 0.87 for holes, against 0.92. Without silica, both were about twice as far off as predicting no change. Against internal photoemission, the conduction edges of insulators other than silica lay 0.5 eV too low on silicon, on average, and 0.5 eV too high on germanium. Barriers for holes were 0.7 eV too high on average, and Al₂O₃'s and HfO₂'s on silicon 0.9 to 2.3 eV too high. Nine of the alloy channels weren't compared, SiGe among them. The channel's gap, which the barrier for electrons subtracts, is unchecked, as are the density, the permittivity and the bonds.", "properties": {}}, "caveats": ["The potential feels no long-range field, and it sets where the ions near the interface end up, and so the interface's dipole. Melting eight pairs again in r²SCAN moved their mean barriers by up to 0.7 eV, and the standard errors leave that out.", "A stack has a gap if r²SCAN gives it over 0.3 eV at its one k-point. The others are averaged in, and the mean is unsound if they are the majority.", "By our own rule, a cell is partly crystallised if its cations' strongest Bragg peak is over half a perfect crystal's. Glassy ones have 0.15 to 0.4 of it, and some lie between.", "The hybrid's gaps of these glasses can miss those of real films by about 2 eV either way. Silica's is 9.9 eV against a measured 8.9 (Afanas'ev and Stesmans, 2000)."], "caution": "Some of these results are doubtful; see the notes after them.", "this_stack": {"electron_barrier_ev": 1.136, "hole_barrier_ev": 3.404, "r2scan_gap_at_one_k_point_ev": 0.675}, "mean_of_all_stacks": {"electron_barrier_ev": 1.469, "hole_barrier_ev": 3.071, "percent_with_a_gap": 100.0}, "partly_crystallised": false, "strongest_bragg_peak_of_the_cations": 0.155, "mean_atom_of_the_channel_faces": {"bonds_to_insulator_anions": 2.062, "bonds_to_insulator_cations": 0.125, "bonds_along_the_face": 0.0, "share_with_under_four_bonds": 0.125}, "largest_force_left_ev_angstrom": 0.082, "quench_ps": 14.4, "structure_from_learned_potential": {"lattice_angstrom": [[12.697, 0.0, 0.0], [0.0, 12.697, 0.0], [0.0, 0.0, 33.663]], "sites_fractional": [["Ga", 0.0367, 0.0214, 0.4705], ["In", 0.252, 0.2326, 0.4945], ["Ga", 0.0215, 0.5039, 0.4638], ["In", 0.1727, 0.7393, 0.487], ["Ga", 0.4924, 0.994, 0.4606], ["In", 0.7443, 0.2399, 0.4701], ["Ga", 0.4289, 0.4433, 0.4615], ["In", 0.7386, 0.7089, 0.457], ["Sb", 0.1262, 0.3496, 0.4288], ["Sb", 0.3685, 0.1318, 0.4271], ["Sb", 0.1155, 0.8707, 0.4233], ["Sb", 0.3561, 0.6287, 0.4329], ["Sb", 0.5995, 0.36, 0.425], ["Sb", 0.8869, 0.119, 0.4258], ["Sb", 0.6077, 0.8578, 0.4211], ["Sb", 0.8937, 0.6095, 0.4135], ["Ga", 0.9987, 0.2503, 0.3788], ["In", 0.2511, 0.9983, 0.3773], ["Ga", 0.999, 0.7509, 0.3746], ["In", 0.2416, 0.4931, 0.3806], ["Ga", 0.4915, 0.2424, 0.3759], ["In", 0.7483, 0.9955, 0.379], ["Ga", 0.4814, 0.7328, 0.3783], ["In", 0.7376, 0.4856, 0.3775], ["Sb", 0.1164, 0.125, 0.33], ["Sb", 0.3836, 0.375, 0.33], ["Sb", 0.1164, 0.625, 0.33], ["Sb", 0.3836, 0.875, 0.33], ["Sb", 0.6164, 0.125, 0.33], ["Sb", 0.8836, 0.375, 0.33], ["Sb", 0.6164, 0.625, 0.33], ["Sb", 0.8836, 0.875, 0.33], ["Ga", 0.0, 0.0, 0.2829], ["In", 0.25, 0.25, 0.2829], ["Ga", 0.0, 0.5, 0.2829], ["In", 0.25, 0.75, 0.2829], ["Ga", 0.5, 0.0, 0.2829], ["In", 0.75, 0.25, 0.2829], ["Ga", 0.5, 0.5, 0.2829], ["In", 0.75, 0.75, 0.2829], ["Sb", 0.1164, 0.375, 0.2357], ["Sb", 0.3836, 0.125, 0.2357], ["Sb", 0.1164, 0.875, 0.2357], ["Sb", 0.3836, 0.625, 0.2357], ["Sb", 0.6164, 0.375, 0.2357], ["Sb", 0.8836, 0.125, 0.2357], ["Sb", 0.6164, 0.875, 0.2357], ["Sb", 0.8836, 0.625, 0.2357], ["Ga", 0.0, 0.25, 0.1886], ["In", 0.25, 0.0, 0.1886], ["Ga", 0.0, 0.75, 0.1886], ["In", 0.25, 0.5, 0.1886], ["Ga", 0.5, 0.25, 0.1886], ["In", 0.75, 0.0, 0.1886], ["Ga", 0.5, 0.75, 0.1886], ["In", 0.75, 0.5, 0.1886], ["Sb", 0.1164, 0.125, 0.1414], ["Sb", 0.3836, 0.375, 0.1414], ["Sb", 0.1164, 0.625, 0.1414], ["Sb", 0.3836, 0.875, 0.1414], ["Sb", 0.6164, 0.125, 0.1414], ["Sb", 0.8836, 0.375, 0.1414], ["Sb", 0.6164, 0.625, 0.1414], ["Sb", 0.8836, 0.875, 0.1414], ["Ga", 0.9953, 0.003, 0.0927], ["In", 0.2472, 0.2528, 0.0943], ["Ga", 0.9885, 0.5051, 0.0965], ["In", 0.2505, 0.7533, 0.0886], ["Ga", 0.5029, 0.9959, 0.0969], ["In", 0.7404, 0.2623, 0.0914], ["Ga", 0.4995, 0.5034, 0.0943], ["In", 0.7472, 0.7535, 0.0929], ["Sb", 0.0973, 0.3756, 0.0536], ["Sb", 0.3996, 0.132, 0.0545], ["Sb", 0.1125, 0.884, 0.0419], ["Sb", 0.3873, 0.621, 0.0431], ["Sb", 0.6265, 0.4116, 0.0441], ["Sb", 0.8693, 0.1231, 0.0465], ["Sb", 0.6111, 0.8787, 0.0457], ["Sb", 0.8757, 0.6243, 0.0445], ["Ga", 0.0131, 0.2287, 0.0048], ["In", 0.2433, 0.0441, 0.0071], ["Ga", 0.0337, 0.7093, 0.0031], ["In", 0.2183, 0.505, 0.006], ["Ga", 0.4737, 0.3022, 0.013], ["In", 0.7079, 0.0266, 0.9946], ["Ga", 0.5039, 0.7511, 0.9959], ["In", 0.7387, 0.581, 0.9763], ["Ti", 0.2194, 0.0923, 0.672], ["Ti", 0.0773, 0.5419, 0.6276], ["O", 0.199, 0.1156, 0.7724], ["O", 0.3974, 0.1697, 0.7965], ["O", 0.9554, 0.0902, 0.8063], ["O", 0.5075, 0.9336, 0.667], ["O", 0.7895, 0.8514, 0.9212], ["Ti", 0.6155, 0.2591, 0.717], ["O", 0.2074, 0.8524, 0.7506], ["Ti", 0.8684, 0.988, 0.9103], ["Ti", 0.8614, 0.3464, 0.737], ["O", 0.1705, 0.2033, 0.9136], ["O", 0.4935, 0.3278, 0.8294], ["Ti", 0.7741, 0.4812, 0.5182], ["O", 0.0151, 0.7365, 0.5256], ["O", 0.9882, 0.6316, 0.5944], ["O", 0.3301, 0.3296, 0.0025], ["Ti", 0.6614, 0.7694, 0.9141], ["Ti", 0.1975, 0.4165, 0.8988], ["O", 0.9583, 0.694, 0.9566], ["O", 0.9859, 0.2335, 0.7364], ["O", 0.9738, 0.0957, 0.8923], ["Ti", 0.861, 0.1424, 0.8449], ["Ti", 0.0885, 0.8902, 0.5575], ["O", 0.358, 0.3584, 0.4927], ["O", 0.4839, 0.9938, 0.5136], ["Ti", 0.2574, 0.6631, 0.8594], ["O", 0.8188, 0.7387, 0.5572], ["O", 0.7596, 0.6102, 0.8023], ["O", 0.6244, 0.7068, 0.9668], ["O", 0.9335, 0.5251, 0.5098], ["O", 0.002, 0.7832, 0.7902], ["O", 0.5388, 0.6631, 0.8132], ["Ti", 0.4556, 0.0116, 0.8351], ["Ti", 0.9513, 0.407, 0.8441], ["Ti", 0.1383, 0.3433, 0.585], ["Ti", 0.6226, 0.1738, 0.6206], ["Ti", 0.6607, 0.6588, 0.6504], ["Ti", 0.454, 0.8353, 0.633], ["O", 0.8453, 0.6886, 0.7314], ["O", 0.9267, 0.1353, 0.5489], ["O", 0.6479, 0.6322, 0.7043], ["O", 0.6859, 0.7862, 0.7652], ["Ti", 0.0714, 0.4813, 0.7737], ["O", 0.7814, 0.4713, 0.7403], ["O", 0.3037, 0.1332, 0.6308], ["O", 0.1179, 0.7472, 0.7028], ["Ti", 0.898, 0.7493, 0.9153], ["Ti", 0.479, 0.1462, 0.9411], ["O", 0.0292, 0.5421, 0.8257], ["O", 0.6487, 0.4281, 0.5434], ["O", 0.7133, 0.5945, 0.4966], ["O", 0.5641, 0.7509, 0.6271], ["Ti", 0.267, 0.0873, 0.8992], ["O", 0.4288, 0.4497, 0.7618], ["O", 0.5758, 0.0631, 0.9613], ["O", 0.5743, 0.3807, 0.6955], ["O", 0.5682, 0.1014, 0.8356], ["O", 0.3679, 0.5818, 0.846], ["O", 0.6558, 0.5356, 0.6257], ["O", 0.5348, 0.0264, 0.7427], ["O", 0.106, 0.7534, 0.8725], ["O", 0.9465, 0.3936, 0.7867], ["O", 0.2936, 0.3113, 0.7669], ["Ti", 0.6153, 0.7802, 0.813], ["Ti", 0.779, 0.6113, 0.8541], ["O", 0.1242, 0.0205, 0.5734], ["Ti", 0.0674, 0.1445, 0.5535], ["O", 0.6976, 0.7515, 0.8572], ["Ti", 0.0514, 0.1534, 0.7719], ["O", 0.7835, 0.0488, 0.8718], ["O", 0.2042, 0.5937, 0.6407], ["O", 0.6861, 0.295, 0.6152], ["O", 0.2046, 0.492, 0.7879], ["O", 0.2847, 0.6184, 0.7269], ["O", 0.8284, 0.0427, 0.9546], ["O", 0.4917, 0.4507, 0.8935], ["Ti", 0.6017, 0.0001, 0.6966], ["O", 0.1897, 0.6921, 0.8083], ["O", 0.6918, 0.4497, 0.9455], ["Ti", 0.5049, 0.5933, 0.8606], ["O", 0.6496, 0.5365, 0.8652], ["Ti", 0.245, 0.2774, 0.9639], ["Ti", 0.0222, 0.2294, 0.9054], ["Ti", 0.6362, 0.4211, 0.8991], ["O", 0.0595, 0.9894, 0.7541], ["O", 0.2556, 0.1158, 0.8477], ["O", 0.415, 0.8178, 0.9592], ["O", 0.6557, 0.2916, 0.8773], ["O", 0.3226, 0.772, 0.8808], ["O", 0.459, 0.2222, 0.7265], ["O", 0.1621, 0.3977, 0.9551], ["Ti", 0.451, 0.311, 0.7767], ["O", 0.1542, 0.1839, 0.9953], ["O", 0.9781, 0.8493, 0.5931], ["O", 0.9869, 0.8823, 0.9221], ["O", 0.7104, 0.1549, 0.5198], ["O", 0.1321, 0.9731, 0.6724], ["O", 0.7184, 0.0856, 0.6027], ["Ti", 0.4366, 0.8379, 0.908], ["O", 0.1028, 0.2554, 0.8074], ["O", 0.7904, 0.7187, 0.6423], ["Ti", 0.293, 0.4468, 0.7459], ["O", 0.0908, 0.4005, 0.6425], ["O", 0.9746, 0.256, 0.953], ["Ti", 0.3234, 0.6138, 0.6695], ["O", 0.7781, 0.6525, 0.9175], ["O", 0.4315, 0.1912, 0.8896], ["Ti", 0.8826, 0.8409, 0.5233], ["O", 0.4611, 0.307, 0.6302], ["O", 0.9119, 0.6902, 0.8622], ["O", 0.1009, 0.4889, 0.5741], ["O", 0.3995, 0.983, 0.8864], ["O", 0.8434, 0.8245, 0.4748], ["O", 0.7623, 0.2052, 0.814], ["O", 0.5998, 0.2767, 0.7725], ["O", 0.2787, 0.3401, 0.8509], ["O", 0.3253, 0.4307, 0.6908], ["Ti", 0.3671, 0.2254, 0.5991], ["O", 0.7968, 0.9505, 0.5394], ["O", 0.3306, 0.1227, 0.9539], ["O", 0.5269, 0.8905, 0.8277], ["O", 0.3335, 0.1468, 0.5487], ["O", 0.126, 0.4096, 0.7274], ["O", 0.1443, 0.2042, 0.6862], ["O", 0.4114, 0.9186, 0.5908], ["O", 0.8466, 0.9261, 0.7738], ["O", 0.0042, 0.9365, 0.5147], ["O", 0.2051, 0.554, 0.8924], ["Ti", 0.0826, 0.8969, 0.8811], ["Ti", 0.981, 0.6855, 0.7079], ["Ti", 0.1887, 0.7017, 0.7523], ["Ti", 0.0845, 0.8933, 0.7115], ["O", 0.3232, 0.352, 0.9221], ["Ti", 0.7008, 0.4289, 0.5923], ["O", 0.9269, 0.3784, 0.6921], ["O", 0.3577, 0.9782, 0.7917], ["O", 0.0653, 0.376, 0.8813], ["O", 0.131, 0.9381, 0.8261], ["Ti", 0.0331, 0.6899, 0.8294], ["O", 0.9124, 0.2718, 0.8647], ["O", 0.158, 0.6495, 0.9953], ["O", 0.8475, 0.4794, 0.8638], ["O", 0.7219, 0.9244, 0.7023], ["O", 0.1262, 0.5809, 0.4955], ["O", 0.1221, 0.1139, 0.4971], ["O", 0.0573, 0.6123, 0.7496], ["O", 0.5028, 0.1328, 0.5894], ["Ti", 0.2433, 0.2294, 0.8117], ["O", 0.511, 0.2686, 0.9613], ["Ti", 0.4088, 0.3288, 0.8772], ["O", 0.1333, 0.2838, 0.5351], ["Ti", 0.4268, 0.035, 0.5592], ["Ti", 0.4083, 0.0963, 0.7478], ["O", 0.8242, 0.4675, 0.5732], ["O", 0.9462, 0.8404, 0.7053], ["O", 0.9861, 0.598, 0.6684], ["O", 0.2038, 0.8244, 0.5385], ["O", 0.1841, 0.9757, 0.9075], ["Ti", 0.7991, 0.8429, 0.7355], ["O", 0.3556, 0.7486, 0.6574], ["O", 0.5786, 0.8804, 0.9135], ["O", 0.5156, 0.7, 0.8957], ["Ti", 0.8887, 0.7379, 0.602], ["Ti", 0.9722, 0.928, 0.8007], ["Ti", 0.2143, 0.9705, 0.7848], ["O", 0.3132, 0.0551, 0.7102], ["O", 0.443, 0.5501, 0.6504], ["Ti", 0.4541, 0.4127, 0.6666], ["Ti", 0.0638, 0.3267, 0.6907], ["O", 0.0763, 0.2211, 0.6007], ["O", 0.6143, 0.1407, 0.6768], ["O", 0.9478, 0.9125, 0.8526], ["Ti", 0.6257, 0.2299, 0.8284], ["O", 0.278, 0.3347, 0.5927], ["Ti", 0.0268, 0.5954, 0.5394], ["Ti", 0.7356, 0.602, 0.7463], ["O", 0.8068, 0.3828, 0.4827], ["O", 0.7581, 0.2567, 0.7227], ["Ti", 0.7905, 0.0849, 0.5536]]}, "structure_after_r2scan": {"lattice_angstrom": [[12.697, 0.0, 0.0], [0.0, 12.697, 0.0], [0.0, 0.0, 33.663]], "sites_fractional": [["Ga", 0.0433, 0.0278, 0.4692], ["In", 0.2425, 0.2579, 0.4784], ["Ga", 0.0201, 0.5175, 0.4623], ["In", 0.1876, 0.7442, 0.4842], ["Ga", 0.5051, 0.0006, 0.4602], ["In", 0.7518, 0.25, 0.4738], ["Ga", 0.4389, 0.4541, 0.4583], ["In", 0.7438, 0.7162, 0.4613], ["Sb", 0.1147, 0.3653, 0.4236], ["Sb", 0.3752, 0.1317, 0.4262], ["Sb", 0.116, 0.8738, 0.4225], ["Sb", 0.3643, 0.6367, 0.4322], ["Sb", 0.6057, 0.3607, 0.4255], ["Sb", 0.887, 0.1241, 0.4277], ["Sb", 0.6121, 0.8579, 0.422], ["Sb", 0.8898, 0.6173, 0.414], ["Ga", 0.9944, 0.2469, 0.3769], ["In", 0.2535, 0.999, 0.3773], ["Ga", 0.0006, 0.753, 0.3741], ["In", 0.2485, 0.5014, 0.3796], ["Ga", 0.4957, 0.2449, 0.3757], ["In", 0.7516, 0.9979, 0.3796], ["Ga", 0.4861, 0.7378, 0.3771], ["In", 0.7402, 0.4868, 0.3773], ["Sb", 0.1164, 0.125, 0.33], ["Sb", 0.3836, 0.375, 0.33], ["Sb", 0.1164, 0.625, 0.33], ["Sb", 0.3836, 0.875, 0.33], ["Sb", 0.6164, 0.125, 0.33], ["Sb", 0.8836, 0.375, 0.33], ["Sb", 0.6164, 0.625, 0.33], ["Sb", 0.8836, 0.875, 0.33], ["Ga", 0.0, 0.0, 0.2829], ["In", 0.25, 0.25, 0.2829], ["Ga", 0.0, 0.5, 0.2829], ["In", 0.25, 0.75, 0.2829], ["Ga", 0.5, 0.0, 0.2829], ["In", 0.75, 0.25, 0.2829], ["Ga", 0.5, 0.5, 0.2829], ["In", 0.75, 0.75, 0.2829], ["Sb", 0.1164, 0.375, 0.2357], ["Sb", 0.3836, 0.125, 0.2357], ["Sb", 0.1164, 0.875, 0.2357], ["Sb", 0.3836, 0.625, 0.2357], ["Sb", 0.6164, 0.375, 0.2357], ["Sb", 0.8836, 0.125, 0.2357], ["Sb", 0.6164, 0.875, 0.2357], ["Sb", 0.8836, 0.625, 0.2357], ["Ga", 0.0, 0.25, 0.1886], ["In", 0.25, 0.0, 0.1886], ["Ga", 0.0, 0.75, 0.1886], ["In", 0.25, 0.5, 0.1886], ["Ga", 0.5, 0.25, 0.1886], ["In", 0.75, 0.0, 0.1886], ["Ga", 0.5, 0.75, 0.1886], ["In", 0.75, 0.5, 0.1886], ["Sb", 0.1164, 0.125, 0.1414], ["Sb", 0.3836, 0.375, 0.1414], ["Sb", 0.1164, 0.625, 0.1414], ["Sb", 0.3836, 0.875, 0.1414], ["Sb", 0.6164, 0.125, 0.1414], ["Sb", 0.8836, 0.375, 0.1414], ["Sb", 0.6164, 0.625, 0.1414], ["Sb", 0.8836, 0.875, 0.1414], ["Ga", 0.9966, 0.0024, 0.0934], ["In", 0.2505, 0.2502, 0.0953], ["Ga", 0.9911, 0.5027, 0.0968], ["In", 0.2546, 0.7516, 0.089], ["Ga", 0.5077, 0.9919, 0.0972], ["In", 0.743, 0.2618, 0.0926], ["Ga", 0.5026, 0.5025, 0.0946], ["In", 0.7492, 0.7521, 0.0935], ["Sb", 0.1076, 0.3799, 0.0537], ["Sb", 0.4051, 0.1292, 0.0548], ["Sb", 0.1172, 0.8868, 0.0427], ["Sb", 0.3969, 0.6234, 0.0422], ["Sb", 0.6359, 0.414, 0.0453], ["Sb", 0.8797, 0.1308, 0.0469], ["Sb", 0.6213, 0.8818, 0.0453], ["Sb", 0.8838, 0.6268, 0.0459], ["Ga", 0.0256, 0.2363, 0.0052], ["In", 0.249, 0.044, 0.0074], ["Ga", 0.0438, 0.7132, 0.006], ["In", 0.2281, 0.5112, 0.0063], ["Ga", 0.4844, 0.2998, 0.0168], ["In", 0.7256, 0.0323, 0.9971], ["Ga", 0.5201, 0.7524, 0.9962], ["In", 0.7579, 0.5841, 0.9772], ["Ti", 0.2492, 0.0958, 0.6757], ["Ti", 0.106, 0.5471, 0.6262], ["O", 0.2208, 0.1206, 0.7753], ["O", 0.4212, 0.1737, 0.7978], ["O", 0.9807, 0.093, 0.8078], ["O", 0.5364, 0.9469, 0.6683], ["O", 0.8083, 0.8515, 0.921], ["Ti", 0.6415, 0.2649, 0.7196], ["O", 0.2327, 0.8544, 0.7514], ["Ti", 0.8883, 0.9882, 0.9114], ["Ti", 0.8922, 0.3484, 0.7362], ["O", 0.1862, 0.2058, 0.9136], ["O", 0.5151, 0.3319, 0.8312], ["Ti", 0.7894, 0.4891, 0.522], ["O", 0.0338, 0.7403, 0.5259], ["O", 0.0153, 0.6363, 0.5942], ["O", 0.3416, 0.3283, 0.0043], ["Ti", 0.68, 0.7698, 0.9151], ["Ti", 0.2187, 0.4196, 0.9001], ["O", 0.9666, 0.6964, 0.9597], ["O", 0.012, 0.2384, 0.7378], ["O", 0.99, 0.1001, 0.8941], ["Ti", 0.8837, 0.1415, 0.8462], ["Ti", 0.1123, 0.8965, 0.5563], ["O", 0.3612, 0.3687, 0.4864], ["O", 0.5256, 0.0128, 0.5125], ["Ti", 0.281, 0.6643, 0.8593], ["O", 0.8413, 0.7478, 0.56], ["O", 0.7864, 0.6093, 0.8028], ["O", 0.6415, 0.7081, 0.9666], ["O", 0.9474, 0.5309, 0.512], ["O", 0.0264, 0.7858, 0.791], ["O", 0.5634, 0.6655, 0.8126], ["Ti", 0.4782, 0.014, 0.8379], ["Ti", 0.9759, 0.4093, 0.844], ["Ti", 0.1693, 0.3462, 0.5827], ["Ti", 0.6674, 0.1751, 0.6245], ["Ti", 0.6928, 0.665, 0.6526], ["Ti", 0.4885, 0.8465, 0.6339], ["O", 0.8742, 0.6926, 0.7327], ["O", 0.9532, 0.1428, 0.5465], ["O", 0.677, 0.641, 0.706], ["O", 0.715, 0.7895, 0.7676], ["Ti", 0.0979, 0.4851, 0.7733], ["O", 0.8162, 0.4774, 0.7383], ["O", 0.3404, 0.1366, 0.6378], ["O", 0.1458, 0.7507, 0.7027], ["Ti", 0.9164, 0.7498, 0.9167], ["Ti", 0.4975, 0.1516, 0.9437], ["O", 0.0545, 0.546, 0.8258], ["O", 0.6692, 0.4298, 0.5489], ["O", 0.7262, 0.6034, 0.5028], ["O", 0.5965, 0.7579, 0.6306], ["Ti", 0.2844, 0.0916, 0.9013], ["O", 0.4543, 0.4531, 0.7625], ["O", 0.5952, 0.0677, 0.9624], ["O", 0.6006, 0.3854, 0.6985], ["O", 0.5904, 0.1038, 0.837], ["O", 0.3912, 0.5824, 0.8455], ["O", 0.6745, 0.54, 0.6299], ["O", 0.5646, 0.026, 0.746], ["O", 0.1306, 0.754, 0.8732], ["O", 0.9722, 0.3983, 0.7868], ["O", 0.3186, 0.3151, 0.7691], ["Ti", 0.6385, 0.7838, 0.8141], ["Ti", 0.8022, 0.612, 0.855], ["O", 0.1509, 0.0284, 0.5702], ["Ti", 0.0946, 0.1512, 0.5504], ["O", 0.7203, 0.7527, 0.8573], ["Ti", 0.0755, 0.1589, 0.7739], ["O", 0.8048, 0.0461, 0.8718], ["O", 0.2301, 0.6059, 0.6387], ["O", 0.7244, 0.3, 0.6208], ["O", 0.2301, 0.4962, 0.7873], ["O", 0.3104, 0.6223, 0.7257], ["O", 0.8452, 0.0402, 0.9554], ["O", 0.5137, 0.4544, 0.8952], ["Ti", 0.6319, 0.0045, 0.6998], ["O", 0.2143, 0.6942, 0.8084], ["O", 0.7125, 0.4527, 0.9461], ["Ti", 0.5281, 0.5958, 0.8597], ["O", 0.6716, 0.5369, 0.8646], ["Ti", 0.2599, 0.2786, 0.9657], ["Ti", 0.0393, 0.2347, 0.9061], ["Ti", 0.6581, 0.4243, 0.8999], ["O", 0.0867, 0.9918, 0.755], ["O", 0.2818, 0.1204, 0.8494], ["O", 0.4324, 0.8168, 0.9584], ["O", 0.6797, 0.2941, 0.8789], ["O", 0.3456, 0.7751, 0.8792], ["O", 0.4882, 0.2224, 0.7288], ["O", 0.1801, 0.4017, 0.9554], ["Ti", 0.4753, 0.3147, 0.7789], ["O", 0.1647, 0.1855, 0.9946], ["O", 0.0068, 0.8555, 0.594], ["O", 0.006, 0.8812, 0.922], ["O", 0.7321, 0.1684, 0.5259], ["O", 0.1624, 0.9764, 0.6732], ["O", 0.7638, 0.0879, 0.6068], ["Ti", 0.4576, 0.8405, 0.9081], ["O", 0.1254, 0.2608, 0.8095], ["O", 0.8248, 0.7207, 0.6451], ["Ti", 0.3203, 0.4467, 0.7454], ["O", 0.1226, 0.4067, 0.6422], ["O", 0.9887, 0.2631, 0.9529], ["Ti", 0.3442, 0.6382, 0.6692], ["O", 0.7956, 0.6523, 0.9171], ["O", 0.4583, 0.196, 0.8915], ["Ti", 0.9032, 0.8461, 0.5237], ["O", 0.4913, 0.3227, 0.6305], ["O", 0.9344, 0.6927, 0.8631], ["O", 0.1277, 0.493, 0.5729], ["O", 0.4194, 0.9859, 0.8882], ["O", 0.8581, 0.8264, 0.4763], ["O", 0.7844, 0.2042, 0.8156], ["O", 0.6247, 0.2824, 0.7753], ["O", 0.301, 0.3437, 0.8525], ["O", 0.3547, 0.4094, 0.6931], ["Ti", 0.3998, 0.226, 0.6028], ["O", 0.8197, 0.9588, 0.539], ["O", 0.346, 0.1279, 0.9541], ["O", 0.5479, 0.8916, 0.8307], ["O", 0.3747, 0.1395, 0.5576], ["O", 0.149, 0.4149, 0.7267], ["O", 0.1703, 0.2071, 0.6872], ["O", 0.4567, 0.9221, 0.5897], ["O", 0.8736, 0.9312, 0.7742], ["O", 0.0245, 0.9399, 0.5143], ["O", 0.2293, 0.5568, 0.8932], ["Ti", 0.1051, 0.8963, 0.8818], ["Ti", 0.0081, 0.6895, 0.7072], ["Ti", 0.2145, 0.7039, 0.7526], ["Ti", 0.1127, 0.8967, 0.7121], ["O", 0.3422, 0.3525, 0.9237], ["Ti", 0.725, 0.4339, 0.5969], ["O", 0.9531, 0.3737, 0.6893], ["O", 0.3826, 0.9824, 0.7941], ["O", 0.0863, 0.3803, 0.8818], ["O", 0.1589, 0.9394, 0.8271], ["Ti", 0.0558, 0.6923, 0.8305], ["O", 0.9347, 0.2744, 0.8639], ["O", 0.1658, 0.6535, 0.9944], ["O", 0.8726, 0.4822, 0.8645], ["O", 0.7491, 0.9236, 0.703], ["O", 0.1354, 0.5853, 0.4916], ["O", 0.1315, 0.1239, 0.4932], ["O", 0.0834, 0.6172, 0.7494], ["O", 0.5459, 0.1404, 0.5952], ["Ti", 0.2667, 0.2332, 0.8139], ["O", 0.5269, 0.2733, 0.9647], ["Ti", 0.4314, 0.3329, 0.88], ["O", 0.166, 0.2874, 0.5332], ["Ti", 0.4781, 0.0438, 0.5611], ["Ti", 0.4379, 0.0979, 0.7505], ["O", 0.8445, 0.4784, 0.5768], ["O", 0.9743, 0.8446, 0.7063], ["O", 0.0171, 0.5994, 0.6687], ["O", 0.2231, 0.8286, 0.5356], ["O", 0.2021, 0.979, 0.9087], ["Ti", 0.8266, 0.8444, 0.7369], ["O", 0.3803, 0.7713, 0.6574], ["O", 0.5987, 0.8823, 0.9146], ["O", 0.538, 0.702, 0.8948], ["Ti", 0.918, 0.7444, 0.603], ["Ti", 0.9993, 0.9305, 0.8006], ["Ti", 0.2395, 0.974, 0.7857], ["O", 0.3357, 0.055, 0.7162], ["O", 0.4567, 0.562, 0.6554], ["Ti", 0.4806, 0.4205, 0.6683], ["Ti", 0.092, 0.3315, 0.6887], ["O", 0.1005, 0.23, 0.5981], ["O", 0.6487, 0.1443, 0.6804], ["O", 0.9749, 0.9178, 0.8528], ["Ti", 0.6492, 0.232, 0.8304], ["O", 0.3067, 0.3305, 0.5944], ["Ti", 0.0484, 0.5988, 0.5385], ["Ti", 0.7653, 0.6042, 0.7472], ["O", 0.8178, 0.3924, 0.4851], ["O", 0.7849, 0.2622, 0.726], ["Ti", 0.8196, 0.0921, 0.5547]]}, "definitions": "The barrier for holes is the channel's valence edge less the insulator's, and that for electrons is the insulator's conduction edge less the channel's. By our own rule, the glass's valence edge passes over one filled level for every 20 anions, which in oxides usually puts it 0.2 to 0.7 eV under the highest, and with nitrogen can put it further. Its conduction edge passes over up to as many empty levels that are spread over fewer than ten atoms.", "notes_on_the_results": {"caveats": ["The channel has next to no gap in this calculation, and any that the real one has would lower the barrier for electrons."]}, "run_times": ["r²SCAN and HSE06 on the channel's crystal in our DFT code (8 atoms): 296 s on 16 vCPUs (Intel Xeon).", "melt, quench and vibrations of the glass with PET-MAD, 6 runs (105 atoms): 1,273 to 3,228 s each on 4 vCPUs (AMD EPYC, Intel Xeon).", "r²SCAN relaxation of the glass in our DFT code, 6 runs (105 atoms): 143 to 1,404 s each on 16 vCPUs (AMD EPYC, Intel Xeon).", "levels of the glass in our DFT code, once with HSE06 and twice with dielectric-dependent PBE0, 6 runs (105 atoms): 282 to 732 s each on 16 vCPUs (AMD EPYC).", "melt and quench of the insulator on the channel with PET-MAD, 10 runs (268 atoms): 802 to 1,639 s each on 16 vCPUs (AMD EPYC, Intel Xeon).", "r²SCAN relaxation of the stack in our DFT code, 10 runs (268 atoms): 388 to 1,316 s each on 16 vCPUs (AMD EPYC, Intel Xeon)."]}